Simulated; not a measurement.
{"material": "amorphous Ge₃₆Se₆₄", "family": "infrared chalcogenide glasses", "design": {"base": "Se", "second": "Ge", "second_percent": 36, "third": null, "third_percent": 0, "fourth": null, "fourth_percent": 0}, "nominal_atomic_percent": {"Ge": 36.0, "Se": 64.0}, "method": "One cell of this glass, which learned potentials quenched from the melt and DFT then relaxed. One cell's values scatter about the glass's. The melts were cooled under a load, which was chosen to bring six trial glasses near their measured densities. So fast a quench leaves more disorder than a real glass has, and the composition may really crystallise or unmix. VASP then calculated the cells in r²SCAN+rVV10 at one k-point, without spin. A cell counts as relaxed if no force is over 0.15 eV/Å. A learned potential proposes how the ions follow a strain or a field, and directions in which it slides are pinned. That can leave one cell's modulus a fifth too high. The moduli are Voigt's averages, an upper bound. Neighbours are counted within 0.4 Å of the sum of their covalent radii but not across four-membered rings, and their means are over the atoms. The mean bond length averages each kind of bond's median. The formation energy is from the elements' crystals and molecules, whose runs had their own cutoff and k-meshes, with no correction. The electrons' responses are plain r²SCAN's. The spectrum is of independent electrons on a finer mesh, with the empty bands raised by HSE06's shift. Tauc's line is fitted where α is 100,000 to 400,000 per cm. The index is at 1550 nm, from that spectrum alone. The index leaves out the defects' absorption, below the Tauc gap or under 0.25 eV in r²SCAN. A nearly gapless cell's index can be a fifth from the others'.", "check_against_measurements": {"summary": "Against measurements on chalcogenide films and glasses, this method's mean error, and its root-mean-square error in a change, were: density 3% low and 4% (32 cases, and 1 with no value); Young's modulus 14% low and 20% (32 cases); index 7% high and 11% (18 cases); dielectric constant κ 4% high and 24% (8 cases, and 2 with no value); Tauc gap 22% low and 29% (27 cases). Over amorphous materials of all sorts, they were 1% high and 2% for 50 bond lengths, and 1% high and 13% for 53 coordination numbers. Between like materials the Tauc gap did no better than predicting no change. There were too few cases to judge dielectric constant κ. No formation energy or thermal conductivity was compared.", "properties": {"density": {"bar": "met", "least_change_taken_as_resolved": "10%"}, "Young's modulus": {"bar": "missed, with an error in a change of 20%, against a bar of 13% and 44% for predicting no change", "least_change_taken_as_resolved": "22%"}, "refractive index": {"bar": "missed, with an error in a change of 11%, against a bar of 3.5% and 22% for predicting no change", "least_change_taken_as_resolved": "13%"}, "mean bond length": {"bar": "missed, with an error in a change of 2.7% among films, against a bar of 2% and 22% for predicting no change", "least_change_taken_as_resolved": "4%"}, "mean coordination number": {"bar": "missed, with an error in a change of 13% (15% among films), against a bar of 10% and 69% for predicting no change", "least_change_taken_as_resolved": "17%"}}, "failed": {"Tauc gap, between like materials": "an error in a change of 29%, against a bar of 9% and 24% for predicting no change"}}, "atoms_in_the_cell": {"Ge": 36, "Se": 64}, "density_g_per_cm3": 4.134, "youngs_modulus_gpa": 16.27, "mean_coordination": 2.72, "mean_bond_length_angstrom": 2.389, "formation_energy_ev_per_atom": -0.195, "bulk_modulus_gpa": 13.048, "shear_modulus_gpa": 6.296, "failures": [], "structure_from_the_learned_potential": {"cubic_cell_side_angstrom": 14.363, "positions_angstrom": {"Ge": [[9.423, 3.452, 13.891], [4.8, 6.987, 2.854], [1.709, 3.616, 5.879], [9.571, 6.112, 5.851], [7.348, 4.542, 8.112], [2.032, 7.141, 11.873], [10.003, 11.907, 10.518], [3.388, 5.11, 0.902], [4.628, 10.477, 1.728], [8.192, 9.24, 11.636], [12.89, 11.831, 3.661], [8.08, 0.221, 11.926], [4.321, 12.193, 4.827], [1.018, 3.759, 13.379], [4.869, 11.495, 8.179], [8.372, 10.767, 13.678], [12.958, 2.143, 8.851], [1.887, 0.873, 9.922], [4.704, 9.162, 10.178], [14.054, 7.127, 13.591], [9.6, 10.896, 4.364], [11.875, 8.884, 1.881], [10.407, 6.706, 13.075], [9.81, 5.994, 2.214], [12.235, 4.924, 6.65], [4.641, 4.877, 5.745], [13.913, 0.786, 5.344], [6.787, 12.028, 5.509], [0.58, 14.198, 13.457], [5.379, 12.896, 14.146], [13.602, 0.437, 1.803], [8.662, 14.066, 2.057], [3.382, 3.668, 9.647], [13.313, 13.267, 10.418], [5.454, 0.214, 2.456], [7.153, 3.372, 11.005]], "Se": [[3.332, 3.752, 4.142], [14.209, 4.978, 5.292], [7.432, 4.462, 13.082], [8.855, 3.2, 9.364], [6.444, 3.412, 6.241], [0.802, 13.388, 8.948], [7.31, 1.578, 2.874], [6.636, 13.006, 7.65], [8.44, 10.405, 9.563], [0.711, 2.928, 9.657], [13.325, 1.528, 14.062], [12.275, 1.015, 10.825], [2.553, 6.953, 2.145], [1.426, 8.769, 13.472], [9.828, 10.106, 2.103], [8.342, 6.716, 3.912], [12.002, 6.704, 2.739], [12.151, 4.406, 8.934], [5.729, 4.942, 9.86], [0.005, 5.361, 0.688], [4.072, 11.457, 10.396], [5.058, 7.154, 5.217], [2.936, 4.984, 7.499], [8.132, 6.695, 7.648], [3.353, 5.332, 12.807], [9.134, 14.062, 9.908], [9.803, 3.637, 1.89], [0.297, 12.931, 4.773], [6.079, 1.311, 11.351], [14.204, 6.307, 11.371], [3.172, 10.517, 3.549], [13.881, 10.022, 2.416], [2.381, 3.01, 1.018], [6.082, 8.653, 1.695], [3.023, 11.971, 6.788], [11.749, 13.274, 2.133], [2.467, 0.628, 12.235], [13.572, 2.145, 3.425], [3.902, 0.096, 4.205], [8.779, 7.089, 0.374], [12.048, 8.514, 13.746], [2.816, 7.778, 9.765], [3.917, 1.396, 8.834], [11.646, 10.941, 5.492], [9.577, 1.052, 13.653], [7.778, 9.848, 5.449], [12.124, 0.955, 6.927], [8.755, 13.193, 4.527], [6.896, 12.476, 12.355], [5.614, 5.016, 1.819], [11.591, 7.2, 6.454], [10.44, 11.783, 12.843], [1.216, 13.587, 1.303], [4.638, 0.713, 0.281], [12.004, 11.681, 9.261], [6.009, 8.169, 11.826], [11.287, 4.51, 12.814], [13.928, 12.31, 12.496], [1.553, 1.339, 6.457], [10.338, 3.884, 5.614], [3.732, 11.193, 14.005], [5.593, 9.234, 7.981], [9.695, 7.422, 11.004], [6.461, 12.287, 1.927]]}}, "structure_relaxed_by_dft": {"cubic_cell_side_angstrom": 14.551, "positions_angstrom": {"Ge": [[9.79, 3.586, 14.174], [4.908, 6.958, 2.946], [1.716, 3.703, 6.005], [9.627, 6.15, 5.833], [7.433, 4.444, 8.259], [2.315, 6.95, 12.06], [10.024, 12.061, 10.939], [3.586, 5.103, 0.866], [4.821, 10.509, 2.118], [8.252, 9.202, 11.709], [12.925, 12.256, 3.635], [7.785, 14.376, 12.681], [4.6, 12.52, 5.136], [1.102, 3.643, 13.714], [4.672, 11.783, 8.446], [8.32, 10.542, 13.866], [13.187, 2.21, 8.806], [1.865, 0.766, 10.005], [4.642, 9.269, 10.25], [14.248, 6.913, 13.486], [9.57, 11.642, 4.619], [11.817, 9.521, 1.565], [10.606, 6.844, 13.084], [10.12, 6.395, 2.188], [12.354, 4.983, 6.666], [4.688, 4.866, 5.879], [14.215, 0.945, 5.235], [6.922, 12.393, 6.089], [0.634, 14.467, 13.559], [5.269, 12.554, 14.345], [13.808, 0.585, 1.749], [8.81, 14.417, 0.573], [3.449, 3.544, 9.824], [13.282, 13.573, 10.522], [5.78, 0.005, 2.266], [7.316, 3.142, 11.236]], "Se": [[3.32, 3.86, 4.245], [14.387, 5.03, 5.361], [7.636, 4.223, 13.338], [8.96, 3.099, 9.479], [6.416, 3.31, 6.431], [0.611, 13.554, 9.055], [7.555, 1.5, 2.03], [6.509, 13.28, 8.249], [8.557, 10.573, 9.799], [0.699, 2.845, 9.858], [13.778, 1.794, 14.153], [12.148, 1.125, 10.63], [2.705, 6.974, 2.081], [1.437, 8.576, 13.518], [9.844, 10.869, 2.454], [8.537, 6.976, 3.916], [12.193, 7.29, 2.671], [12.412, 4.466, 8.95], [5.862, 4.756, 10.075], [14.537, 5.344, 0.644], [3.646, 11.446, 10.539], [5.174, 7.111, 5.323], [2.986, 4.976, 7.666], [8.085, 6.612, 7.64], [3.918, 5.457, 13.04], [9.104, 14.21, 10.673], [10.04, 4.014, 1.943], [0.319, 13.318, 4.581], [6.085, 1.175, 11.507], [0.295, 5.877, 11.414], [3.505, 10.689, 4.032], [13.894, 10.376, 2.673], [2.596, 3.0, 1.085], [6.284, 8.681, 2.024], [3.011, 12.499, 6.906], [11.874, 13.768, 2.084], [2.552, 0.491, 12.279], [13.953, 2.351, 3.332], [4.33, 0.133, 4.135], [9.039, 7.348, 0.266], [12.435, 8.366, 13.169], [2.947, 7.661, 9.909], [3.893, 1.276, 8.898], [11.687, 11.911, 5.637], [10.46, 1.349, 14.055], [8.035, 10.311, 5.918], [12.408, 1.114, 6.809], [8.371, 13.761, 4.862], [6.611, 12.136, 12.459], [5.743, 4.987, 1.938], [11.645, 7.229, 6.506], [10.372, 11.711, 13.264], [1.196, 13.838, 1.227], [4.612, 0.216, 0.176], [11.975, 11.862, 9.574], [6.0, 8.312, 11.87], [11.468, 4.647, 12.865], [13.82, 12.756, 12.684], [1.614, 1.408, 6.486], [10.448, 3.918, 5.672], [3.629, 10.883, 0.089], [5.452, 9.552, 8.042], [9.468, 7.226, 11.086], [6.62, 12.212, 1.865]]}}, "run_times": ["melt and quench on a learned NEP in LAMMPS, and an anneal on PET-MAD-S 1.6, 6 runs (100 atoms): 1,339 to 1,362 s each on 4 vCPUs (AMD EPYC).", "r²SCAN+rVV10 relaxation in VASP, 6 runs (100 atoms): 632 to 1,674 s each on 16 vCPUs (AMD EPYC, Intel Xeon).", "r²SCAN response to a field in VASP, 4 runs (100 atoms): 1,299 to 1,549 s each on 16 vCPUs (AMD EPYC).", "r²SCAN+rVV10 force constants in VASP, 4 runs (100 atoms): 442 to 627 s each on 16 vCPUs (AMD EPYC, Intel Xeon).", "r²SCAN+rVV10 elastic constants in VASP, 6 runs (100 atoms): 721 to 1,380 s each on 16 vCPUs (AMD EPYC, Intel Xeon).", "HSE06 levels in VASP, 4 runs (100 atoms): 138 to 206 s each on 16 vCPUs (AMD EPYC).", "r²SCAN optical spectrum in VASP, 4 runs (100 atoms): 346 to 585 s each on 16 vCPUs (AMD EPYC, Intel Xeon)."]}